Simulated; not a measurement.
{"formula": "Cs2Ni3PdF12", "space_group": "R-3m", "property": "refractive index and optical absorption", "method": {"name": "r²SCAN+U by independent particles, moved to HSE06's gap, without excitons, local fields, phonons or spin–orbit coupling", "program": "dft", "known_error": "We have no test on magnets, and in our tests on 54 other crystals with direct gaps over 1.2 eV, it missed the refractive index measured below the gap by 3% on average."}, "notes": ["The onsets share the error of HSE06's gap. In our tests on 44 magnetic insulators of 3d metals, HSE06 missed the measured gap, mostly an edge of absorption, by 0.7 eV on average, and was usually too wide.", "Coordinates of k are in the reciprocal axes of the conventional cell.", "The remaining notes are on the crystal's structure and ground state.", "In our tests on five chlorides and bromides, the gap in r²SCAN with a U was up to 1.5 eV too narrow. We have tested no fluoride, whose gap may be several eV too narrow.", "r²SCAN+U can choose the wrong magnetic order, or give one to a crystal that really has none."], "caution": "Some of these results are doubtful; see the notes after them.", "structure": {"cell": {"a": 7.281, "c": 18.194}, "sites": [["Cs", "6c", 0, 0, 0.3866], ["Ni", "9d", 0.5, 0, 0.5], ["Pd", "3a", 0, 0, 0], ["F", "18h", 0.1286, 0.8714, 0.9428], ["F", "18h", 0.1306, 0.8694, 0.1907]], "relaxed_in": "r²SCAN+U (U = 2.4 eV on Ni)", "starting_structure": "a calculated one from the Alexandria database"}, "values": {"refractive_index_at_long_wavelengths": 1.75, "electronic_permittivity": 3.07, "refractive_index_at_589_nm": 1.95, "refractive_index_at_589_nm_by_polarisation": {"across c": 1.93, "along c": 1.98}, "birefringence_at_long_wavelengths": 0.095, "birefringence_at_589_nm": 0.074, "abbe_number": null, "onset_of_direct_absorption_at_1_per_μm_eV": 1.87, "onset_above_band_gap_eV": 0.05, "onset_of_direct_absorption_at_10_per_μm_eV": 3.12, "direct_absorption_at_589_nm_per_μm": 1.6, "efficiency_of_an_ideal_solar_cell_0.5_μm_thick_by_direct_absorption_percent": 24.1}, "ground_state": {"method": "r²SCAN+U", "program": "dft", "energy_above_hull_meV_per_atom": 38, "magnetic_order": "ferrimagnetic", "kind_of_order_is_decided_in_this_method": false}, "notes_on_the_results": {"notes": ["Every transition is moved up by 1.02 eV, which makes the least direct gap 1.83 eV, as in HSE06. That is also its band gap.", "The transition across r²SCAN+U's least direct gap, at the zone-boundary point k = (0, 0, 1.5), is weak: its Kane energy 2|p|²/m is 0.03 eV, as a mean over polarisations (0.00 across c and 0.07 along c). The first transition at that point whose mean Kane energy is 1 eV or more lies 1.64 eV higher.", "Some polarisation reaches 1 per μm at 1.85 eV, and at 2.12 eV all of them do, a spread of 0.27 eV. By axis, it is first reached at 1.88 eV across c and 1.86 eV along c. In between, the strongest absorption falls back to 2.0 per μm, at 2.11 eV.", "Up to 9 eV, the mean ε₂, smoothed by 0.1 eV, has peaks of 2.9 at 3.4 eV, 1.1 at 4.9 eV, 1.2 at 6.1 eV and 2.0 at 7.2 eV.", "Light of 589 nm lies above the direct gap, so the index there is the real part of a complex one, which we haven't tested and which can change fast with the wavelength. The mean index doesn't rise from 656 nm to 486, where it is 1.98 and 1.83, so it has no Abbe number.", "Sunlight (AM1.5G) offers 18.9 mA/cm² above the band gap of 1.83 eV, of which a film 500 nm thick on a mirror, with no reflection at its front, absorbs 17.2. With only the radiative loss of a perfect absorber with that gap, a film's efficiency would be 24.1%. That is as uncertain as the absorption near the edge.", "The shift exceeds the gap that it corrects, so the strength of the absorption near the edge is uncertain. Where that absorption is strong, the index is uncertain too, even at long wavelengths. In a magnet one shift for all transitions is crude, and those within an ion's own shell, which colour many such crystals, are missing.", "The order of its spins splits polarisations that the given structure makes alike, so the spread of the onsets is unsure, and the birefringence may owe something to that order.", "The remaining notes are on the crystal's structure and ground state.", "The magnetic order is undecided, since the lowest states are too close to rank with confidence.", "A non-collinear magnetic order, of which none was calculated, is likely to be lower."]}, "run_times": {"this_property": ["HSE06 single point with band energies (18 atoms, 3×3×3 k-mesh, bands at 6 k-points, spin-polarised): 2.4 min on 16 vCPUs (Intel Xeon).", "r²SCAN+U single point with independent-particle optics (18 atoms, 150 k-points, 166 bands, k·p interpolation between the k-points, spin-polarised): 1.8 min on 16 vCPUs (Intel Xeon).", "r²SCAN+U single point with independent-particle optics (18 atoms, 150 k-points, 1 k-point for the optics, 44 empty bands, spin-polarised): 1.7 min on 16 vCPUs (Intel Xeon).", "Together these used 94 vCPU-minutes."]}}